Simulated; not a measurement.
{"formula": "LaPaPt2Ge2", "space_group": "P-3m1", "property": "optical response and colour of a metal", "method": {"name": "r²SCAN", "program": "dft", "known_error": "In our tests on 21 metals, its reflectance near 633 nm missed the measured one by 4 percentage points in the median, but by 19 to 28 in copper, TiN and AuAl₂, and in an earlier test by 38 in VN."}, "notes": ["The spectrum is that of independent particles, without local fields or spin–orbit coupling. The free electrons' damping isn't calculated, but taken as 0.1 eV. The transitions between bands are smeared by 0.1 eV, and their lifetimes, which would smooth peaks and dips, are left out.", "A reflectance is a flat surface's at normal incidence, and the colour is that of its mirror reflection in daylight. They and ε are means over polarisations. The film is free-standing and has that mean ε, and the sunlight is AM1.5G. The sphere is far smaller than the wavelength, and a value for a range is a mean over photon energy. The dip is the lowest clear local minimum from 390 to 750 nm, and its place is only rough.", "The lowest plasmon is taken as the first energy at which ε₁ rises through zero with an ε₂ under 2, or under 5 if that zero is sharp. The strongest peak of energy loss can lie far higher. Over 8 eV ε₁ often grazes zero, so the plasmon can be many eV wide, and another zero could have counted. Its energy hasn't been tested against measurement.", "The remaining notes are on the crystal's structure and ground state.", "Few compounds of Pa have been made, so a missing competing phase is likelier than usual.", "DFT can miss strong correlation in the 5f bands of protactinium, so the real states at the Fermi level may be quite different."], "structure": {"cell": {"a": 4.325, "c": 8.012}, "sites": [["La", "1a", 0, 0, 0], ["Pa", "1b", 0, 0, 0.5], ["Pt", "2d", "1/3", "2/3", 0.2906], ["Ge", "2d", "1/3", "2/3", 0.7514]], "relaxed_in": "r²SCAN", "starting_structure": "a calculated one from the Alexandria database"}, "values": {"unscreened_plasma_energy_of_free_electrons_eV": 1.51, "least_unscreened_plasma_energy_over_polarisations_eV": 0.95, "polarisation_of_plasmon_and_onset": "across c", "lowest_plasmon_eV": 14.88, "interband_onset_eV": null, "reflectance_percent": {"450 nm": 45, "550 nm": 42, "633 nm": 44, "650 nm": 45}, "permittivity_at_633_nm": {"ε1": 5.2, "ε2": 14}, "dip_in_reflectance": {"wavelength_nm": 580, "reflectance_percent": 41}, "interband_ε2": {"0.5 eV": 71, "0.75 eV": 35, "1 eV": 28, "1.25 eV": 23, "1.5 eV": 17, "2 eV": 14, "3 eV": 16, "5 eV": 9.2}, "colour_CIELAB": {"L*": 71, "a*": 2, "b*": -3, "C*": 4}, "sunlight_absorbed_by_an_opaque_piece_percent": 51, "daylight_through_a_10_nm_film_percent": 31, "width_of_hyperbolic_range_eV": 0.0, "absorption_of_a_small_sphere_in_water_um2_per_um3": {"400 to 700 nm": 12, "700 to 1350 nm": 6.0}, "mean_interband_ε2_from_800_to_2500_nm": 31}, "ground_state": {"method": "r²SCAN", "program": "dft", "energy_above_hull_meV_per_atom": 0, "magnetic_order": "none"}, "notes_on_the_results": {"notes": ["The free electrons' plasma energy is 1.51 eV (1.7 across c and 1.0 along c). The plasmon is given for light polarised across c, where the crystal conducts best. That polarisation's ε₁ first rises through zero at 0.15 eV, but with an ε₂ of 90 that is too damped to count as a plasmon. The lowest zero that is sharp, or has little loss, is the plasmon at 14.88 eV.", "Up to 8 eV, the mean ε₂ of the transitions between bands has local peaks of 81 at 0.4 eV and 16 at 2.8 eV. For light polarised across c, the ε₂ of the transitions between bands is already over 1 at 0.3 eV, the lowest energy that is looked at, so no onset is given. A clear window, in which it stays under 1 just above the plasmon, is looked for only where the plasmon lies under 5 eV.", "The absorption of a small sphere of it in water has no strong, clear peak between 0.5 and 5 eV, but rises to 56 μm² per μm³ by 5 eV. The sphere's plasmon needs ε₁ near −3.5 and a small ε₂.", "From 4.41 eV to 5.19 eV, ε₁ is negative for one polarisation and positive for another, and that is the widest of several such stretches. But to count as hyperbolic it has to be larger in size than ε₂ in both, and no such range is 0.05 eV wide. Within that stretch it comes nearest at 4.54 eV, where ε is 1.5 + 13i across c and −1.3 + 12i along c.", "Correlation, which makes the electrons of a narrow f band heavier, is left out, so the real plasma energies are probably lower. r²SCAN misplaces the f levels of La and Pa, so the transitions from or to them are unreliable."]}, "run_times": {"this_property": ["r²SCAN single point with independent-particle optics (6 atoms, 576 k-points, 117 bands, k·p interpolation between the k-points): 68 s on 4 vCPUs (Intel Xeon)."]}}